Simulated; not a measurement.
{"formula": "Mg5RhPt6", "space_group": "Immm", "property": "orbital make-up of the electronic states", "method": {"name": "r²SCAN, with Löwdin's projections of the states", "program": "our DFT code", "known_error": "In our tests on 61 crystals, our DFT code and VASP agreed within 0.05 eV on a centre and 1 point on a share nine times in ten, but another choice of orbitals often changes a share by 10 to 60% of itself, and typically moves a centre by 0.1 eV, or by 0.3 for an early metal's d and 0.7 for a metal's p."}, "notes": ["Our DFT code projects the states on free atoms' orbitals, made orthogonal by Löwdin's method, and our own script averages over energy, so counts and shares are approximate.", "A shell's centre is the mean energy of the middle 80% of its filled states, over all its element's atoms, and its marks are the means around their 10% and 90% points. Its count includes its share of the bonds, so a formally empty shell has one too.", "Energies are from the Fermi level, and states are counted down to −12 eV. A shell may have gaps between its marks, so its centre is a mean and needn't be a level. Weight in a distant band can pull a mark far out, and the centre too.", "Densities of states are of both spins, and are converged to about 5%, except beside narrow peaks and in dips. Those at the Fermi level are averaged over about 0.1 eV, so beside a steep edge they take in its tail.", "The rest of the states lies in shells that aren't named, such as most elements' outer s, or in no orbital, as between the atoms. Most metals' empty p shells aren't projected on, so their neighbours' counts and shares take in part of that weight.", "These states are calculated without spin–orbit coupling, which would split Pt 5d."], "structure": {"cell": {"a": 4.065, "b": 7.452, "c": 12.113}, "sites": [["Mg", "2a", 0, 0, 0], ["Mg", "4i", 0, 0, 0.3462], ["Mg", "4j", 0.5, 0, 0.1703], ["Rh", "2d", 0.5, 0, 0.5], ["Pt", "4h", 0, 0.2591, 0.5], ["Pt", "8l", 0, 0.2454, 0.1663]], "relaxed_in": "r²SCAN", "starting_structure": "a calculated one from the Alexandria database"}, "values": {"filled_shells": {"Rh 4d": {"electrons_per_atom": 8.5, "centre_eV": -2.0, "lower_mark_eV": -4.7, "upper_mark_eV": -0.4}, "Pt 5d": {"electrons_per_atom": 9.3, "centre_eV": -3.17, "lower_mark_eV": -4.9, "upper_mark_eV": -1.3}}, "states_at_the_fermi_level_per_eV_per_atom": 0.37, "mean_states_per_eV_per_atom_in_ranges_from_the_fermi_level": {"−1.5 to 0 eV": 0.74, "−0.3 to 0 eV": 0.54, "0 to 0.3 eV": 0.38, "0 to 1.5 eV": 0.28}, "shares_at_the_fermi_level_percent": {"Pt 5d": 37, "Rh 4d": 28, "the rest": 35}, "states_at_the_fermi_level_per_eV_per_atom_of_its_element": {"Rh 4d": 1.24, "Pt 5d": 0.27}}, "ground_state": {"method": "r²SCAN", "program": "our DFT code", "energy_above_hull_meV_per_atom": 40, "magnetic_order": "none"}, "notes_on_the_results": {"notes": ["Within 1.5 eV of the Fermi level the density of states, per eV and atom and averaged over about 0.1 eV, is highest (0.96) at −1.15 eV. Within 1.5 eV of the Fermi level it is lowest (0.22) at +1.10 eV."]}, "run_times": {"this_property": ["Our DFT code, r²SCAN single point with density of states (12 atoms, 10×10×10 k-mesh, 18×18×18 k-mesh for the density of states): 66 s on 16 vCPUs (AMD EPYC)."]}}